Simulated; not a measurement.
{"formula": "AgAuIn2S4", "space_group": "I-42m", "property": "dielectric response", "method": {"name": "r²SCAN perturbation theory for the field, and r²SCAN+rVV10 finite displacements for the vibrations, at 0 K", "program": "dft", "known_error": "In our tests against measurements, in r²SCAN, electronic permittivities were typically 5% off (81 crystals)."}, "notes": ["The remaining notes are on the crystal's structure and ground state.", "The ground state's two gaps alone don't show whether spin–orbit coupling has inverted the bands.", "r²SCAN+rVV10 puts Cu's and Ag's filled d levels too high, so such a compound's gap is typically 0.6 to 1.1 eV too narrow, and can close."], "caution": "Some of these results are doubtful; see the notes after them.", "structure": {"cell": {"a": 5.677, "c": 11.906}, "sites": [["Ag", "2a", 0, 0, 0], ["Au", "2b", 0, 0, 0.5], ["In", "4d", 0, 0.5, 0.25], ["S", "8i", 0.2477, 0.2477, 0.3729]], "relaxed_in": "r²SCAN+rVV10", "starting_structure": "a calculated one from the Alexandria database"}, "values": {"static_permittivity": null, "electronic_permittivity": null, "ionic_permittivity": null, "refractive_index": null, "principal_refractive_indices": null, "birefringence": null, "reflectance_below_the_gap": null, "electronic_polarisability_Å3_per_formula_unit": null, "static_permittivity_tensor": null, "electronic_permittivity_tensor": null, "born_charges_e": null, "infrared_active_frequencies_cm-1": null, "permittivity_that_each_adds": null, "other_optical_frequencies_cm-1": null, "highest_polar_longitudinal_frequency_cm-1": null}, "ground_state": {"method": "r²SCAN+rVV10", "program": "dft", "energy_above_hull_meV_per_atom": 94, "magnetic_order": "none"}, "notes_on_the_results": {"notes": ["The numbers that follow are only as calculated, and are too unsure to count as results. In r²SCAN+rVV10 the least direct gap is only 0.13 eV, under our limit of 0.3 eV, below which the response to a field may not be converged.", "Electronic permittivity ε∞, with the ions held: 10.06 in the plane of a and b and 8.79 along c, with a mean of 9.64. Well below the gap and above the vibrations, the mean gives a refractive index of 3.105, and the birefringence is 0.206, with the lower index for a field along c. The least direct gap is only 0.13 eV in r²SCAN+rVV10, whose gaps are usually too narrow, so the electronic permittivity and the figures that grow with it may be too large. In our tests r²SCAN's ε∞ was 7% above measurement in GaAs, but 29% in Cu₂O, whose band edge has d states.", "Born charges in e, as means over directions: Ag +1.24, Au +1.69 (principal values +1.48, +1.79 and +1.79), In +2.90 (principal values +2.50, +3.09 and +3.09), S −2.18 (principal values −3.02, −1.91 and −1.61).", "The static permittivity is too unsure to count as a result. A vibration at Γ is imaginary, at 33i cm⁻¹, so in r²SCAN+rVV10 the crystal would distort, unless zero-point motion or heat holds it. The ions' response holds only at a minimum. Moving the atoms along the vibration at 33i cm⁻¹ would lower the space group to Cm or C2, or further, depending on how its components are combined. From the electrons and the real vibrations alone, the static permittivity would be 14.9 in the plane of a and b and 11.2 along c, with a mean of 13.6. That leaves out a polar vibration that came out imaginary or at zero, so a real crystal's value may be far higher for a field along that vibration's dipole.", "Optical vibrations at Γ, without the longitudinal shift, in cm⁻¹: 33i* (×2), 7i*, 49* (×2), 67, 107*, 131* (×2), 183* (×2), 245, 269*, 280*, 290* (×2), 297, 299* (×2), 311, 324. Those marked * are infrared-active. The lowest optical vibration's kinetic energy is 58% Au and 33% In, and the highest one's 87% S and 13% In. With the field that a long polar wave brings, the polar vibrations reach 323 cm⁻¹ at most, so the highest frequency is still the 324 of one that isn't polar.", "Spin–orbit coupling more than halves the gap in r²SCAN+rVV10, so these values, which leave it out, may be far off."]}, "run_times": {"this_property": ["r²SCAN+rVV10 finite-difference Γ-point phonons with their ground state, 2 runs (8 atoms): 79 s (200 k-points) and 9.1 min (864 k-points) on 16 vCPUs (Intel Xeon).", "r²SCAN DFPT permittivity and Born charges with their ground state (8 atoms, 200 k-points, 600-point k-mesh for the density and further k-points of its own for the field's response): 97 s on 16 vCPUs (Intel Xeon).", "Together these used 3.2 vCPU-hours."]}}